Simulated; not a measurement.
{"formula": "CsYMnS3", "space_group": "Cmcm", "property": "refractive index and optical absorption", "method": {"name": "r²SCAN+rVV10 by independent particles, moved to HSE06's gap, without excitons, local fields, phonons or spin–orbit coupling", "program": "dft", "known_error": "We have no test on magnets, and in our tests on 54 other crystals with direct gaps over 1.2 eV, it missed the refractive index measured below the gap by 3% on average."}, "notes": ["In a magnet one shift for all transitions is crude, and those within an ion's own shell, which colour many such crystals, are missing.", "The onsets share the error of HSE06's gap. In our tests on eight chalcogenides of divalent manganese, HSE06 missed the measured gap by 0.3 eV on average, and was about 1 eV too narrow in the one oxide.", "The remaining notes are on the crystal's structure and ground state.", "Without a U, the gap in r²SCAN+rVV10 of a compound with moments on an open d shell can be several times too narrow.", "r²SCAN+rVV10 can choose the wrong magnetic order, or give one to a crystal that really has none."], "caution": "Some of these results are doubtful; see the notes after them.", "structure": {"cell": {"a": 4.026, "b": 15.242, "c": 10.645}, "sites": [["Cs", "4c", 0, 0.2628, 0.25], ["Y", "4a", 0, 0, 0], ["Mn", "4c", 0, 0.5409, 0.25], ["S", "4c", 0, 0.9518, 0.25], ["S", "8f", 0, 0.3837, 0.5573]], "relaxed_in": "r²SCAN+rVV10", "starting_structure": "a calculated one, made by putting other elements into a structure from the Materials Project or the Crystallography Open Database and relaxing it with the learned potential PET-OMat"}, "values": {"refractive_index_at_long_wavelengths": 2.15, "electronic_permittivity": 4.63, "refractive_index_at_589_nm": 2.25, "refractive_index_at_589_nm_by_polarisation": {"along a": 2.3, "along b": 2.12, "along c": 2.33}, "birefringence_at_long_wavelengths": 0.161, "birefringence_at_589_nm": 0.214, "abbe_number": 14, "onset_of_direct_absorption_at_1_per_μm_eV": 3.34, "onset_above_band_gap_eV": 0.2, "onset_of_direct_absorption_at_10_per_μm_eV": 3.84, "direct_absorption_at_589_nm_per_μm": 0, "efficiency_of_an_ideal_solar_cell_0.5_μm_thick_by_direct_absorption_percent": 2.0}, "ground_state": {"method": "r²SCAN+rVV10", "program": "dft", "energy_above_hull_meV_per_atom": 0, "magnetic_order": "antiferromagnetic"}, "notes_on_the_results": {"notes": ["Every transition is moved up by 1.07 eV, which makes the least direct gap 3.18 eV, as in HSE06. The band gap in HSE06 is 3.14 eV, and without phonons nothing is absorbed between the two.", "The transition across r²SCAN+rVV10's least direct gap is forbidden or nearly so: its Kane energy 2|p|²/m is under 0.01 eV. The first transition at that point whose mean Kane energy is 1 eV or more lies 2.32 eV higher.", "Some polarisation reaches 1 per μm at 3.32 eV, and at 3.54 eV all of them do, a spread of 0.23 eV. By axis, it is first reached at 3.32 eV along a, 3.54 eV along b and 3.34 eV along c.", "Up to 10 eV, the mean ε₂, smoothed by 0.1 eV, has peaks of 4.0 at 4.0 eV, 4.9 at 6.0 eV and 5.7 at 7.6 eV.", "Sunlight (AM1.5G) offers 1.2 mA/cm² above the band gap of 3.14 eV, of which a film 500 nm thick on a mirror, with no reflection at its front, absorbs 0.8. With only the radiative loss of a perfect absorber with that gap, a film's efficiency would be 2.0%.", "The order of its spins splits polarisations that the given structure makes alike, so the spread of the onsets is unsure, and the birefringence may owe something to that order."]}, "run_times": {"this_property": ["HSE06 single point with band energies (24 atoms, 12 k-points, bands at 8 k-points, spin-polarised): 55 s on 32 vCPUs (Intel Xeon).", "r²SCAN+rVV10 single point with independent-particle optics (24 atoms, 60 k-points, 263 bands, k·p interpolation between the k-points, spin-polarised): 2.5 min on 16 vCPUs (Intel Xeon).", "r²SCAN+rVV10 single point with independent-particle optics (24 atoms, 60 k-points, 1 k-point for the optics, 83 empty bands, spin-polarised): 84 s on 16 vCPUs (Intel Xeon).", "Together these used 91 vCPU-minutes."]}}